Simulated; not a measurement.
{"formula": "Ti4CN3", "space_group": "P2/c", "property": "vacancy", "of": {"defect": "N vacancy", "site": ["N", "2f", 0.5, 0.8731, 0.25], "charge": 0}, "method": {"name": "r²SCAN supercell, relaxed in a fixed cell", "program": "dft", "known_error": "In 25 pure metals the vacancy's energy was 0.3 eV from the measured one on average and up to 1.1 eV off; no alloy or metallic compound was checked, and of magnetic compounds only two oxides, whose O vacancies were 0.3 and 0.9 eV too high."}, "notes": ["It is in a supercell of 96 atoms that repeats every 10.0 Å.", "In the compound the chemical potential of N is at most its element's, and wherever it is lower, the vacancy costs less by as much.", "An element's sites are numbered in the order in which the structure lists them."], "values": {"formation_energy_with_its_atom_put_in_its_element_eV": 2.9, "the_same_with_no_atom_moved_eV": 3.36, "element_as": "N₂ molecules", "change_of_net_moment_muB": 0.0}, "structure": {"cell": {"a": 5.219, "b": 6.016, "c": 5.211, "beta": 109.49}, "sites": [["Ti", "4g", 0.244, 0.1228, 0.0018], ["Ti", "4g", 0.2511, 0.3716, 0.4928], ["C", "2e", 0, 0.1259, 0.25], ["N", "2e", 0, 0.623, 0.25], ["N", "2f", 0.5, 0.3764, 0.25], ["N", "2f", 0.5, 0.8731, 0.25]], "relaxed_in": "r²SCAN", "starting_structure": "a calculated one from the Alexandria database"}, "ground_state": {"method": "r²SCAN", "program": "dft", "energy_above_hull_meV_per_atom": 0, "magnetic_order": "none"}, "notes_on_the_results": {"notes": ["Of the sites that DFT relaxed, the cheapest is N3.", "Relaxing moves the nearest atoms: 6 Ti by 0.09 Å outwards on average.", "A learned potential (PET-OMat) gave DFT its first guesses, and found no other low minimum by pushing the atoms around this vacancy. Also relaxed: N2, 0.07 eV higher (its largest move is Ti's 0.14 Å); N1, 0.15 eV higher (its largest move is Ti's 0.11 Å). Part of that comparison is only on the relaxation's coarser k-points."]}, "run_times": {"this_property": ["The learned potential PET-OMat, relaxations of a supercell with a vacancy (95 atoms, 3 defect positions): 40 s on 16 vCPUs (AMD EPYC).", "r²SCAN relaxation in a fixed cell, 4 runs (24 k-points, 4 steps): from 59 s (96 atoms) to 63 s (95 atoms) on 16 vCPUs (AMD EPYC), summing to 4.1 min.", "r²SCAN single point, 12 runs: from 45 s (16 atoms, 900 k-points) to 3.7 min (95 atoms, 150 k-points) on 16 vCPUs (AMD EPYC), summing to 19 min.", "r²SCAN single point (16 atoms, 144 k-points): 15 s on 4 vCPUs (AMD EPYC).", "Together these used 6.4 vCPU-hours.", "Its runs, timed or not, include those on the perfect crystal, but not any shared ones behind its element's energy."]}}